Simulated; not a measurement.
{"formula": "BaSrSnSe4", "space_group": "Ama2", "property": "phonon spectrum", "method": {"name": "harmonic phonons by finite displacements in r²SCAN+rVV10", "program": "Our DFT code for the forces and phonopy 4.13 for the interpolation, with our own scripts for the force constants and sums", "known_error": "In our tests of r²SCAN, 11 of 136 crystals with a measured structure had an imaginary mode, and in 7 crystals whose lowest mode was at 20i to 73i cm⁻¹, VASP's lay within 9 cm⁻¹ of it."}, "notes": ["The force constants are from frozen waves at 6 distinct wavevectors, on a superlattice that is at least 13 Å across.", "The LO–TO splitting is from Born charges and ε∞ found by perturbation theory in our DFT code with r²SCAN.", "The optical frequencies at Γ are without the shift of the longitudinal modes.", "The zone's boundary is listed only where a wave doubles the cell.", "The dispersion's lines are in the reciprocal axes of the conventional cell, and run from Γ up to the wave that doubles the primitive cell. A point with * is interpolated, which is least sure for the lowest branches, and can make a real mode imaginary. At ζ = 0 the longitudinal modes have their shift for that direction.", "A negative frequency is an imaginary one.", "Wavevectors q are in the reciprocal axes of the conventional cell. After ≡ comes the shortest equivalent one.", "The values leave out spin–orbit coupling.", "The remaining notes are on the crystal's structure and ground state.", "The gap in r²SCAN+rVV10 is typically 20 to 30% too narrow, by our tests.", "With spin–orbit coupling a gap in r²SCAN+rVV10 is usually too narrow, so it needn't be nearer the real one than the gap without."], "caution": "Some of these results are doubtful; see the notes after them.", "values": {"has_imaginary_modes": true, "most_imaginary_frequency_cm-1": -28, "most_imaginary_at": "q = (0, 0, 1) ≡ (0, 1, 0)", "highest_frequency_cm-1": 256, "optical_frequencies_at_gamma_cm-1": [-25, 43, 43, 48, 50, 64, 65, 66, 66, 72, 77, 82, 96, 97, 97, 101, 105, 107, 110, 112, 114, 115, 118, 119, 126, 128, 136, 138, 152, 177, 180, 192, 194, 219, 222, 230, 242, 246, 247], "highest_longitudinal_frequency_at_gamma_cm-1": 256, "frequencies_at_zone_boundary_cm-1": {"q = (0, 0, 1) ≡ (0, 1, 0)": [-28, 41, 45, 49, 52, 53, 58, 58, 58, 64, 65, 67, 72, 76, 90, 90, 95, 95, 99, 100, 110, 112, 114, 117, 121, 123, 124, 128, 134, 136, 141, 151, 179, 179, 194, 195, 229, 230, 233, 240, 249, 251], "q = (0, 1/2, 1/2)": [-9, 18, 31, 42, 44, 51, 51, 57, 63, 68, 70, 72, 75, 79, 83, 88, 96, 97, 101, 101, 103, 109, 110, 112, 117, 122, 123, 123, 139, 140, 143, 152, 181, 184, 193, 194, 222, 228, 234, 235, 247, 255], "q = (1/2, 0, 0)": [13, 13, 28, 28, 31, 31, 57, 57, 60, 60, 65, 65, 71, 71, 87, 87, 98, 98, 103, 103, 109, 109, 113, 113, 118, 118, 124, 124, 129, 129, 159, 159, 179, 179, 193, 193, 221, 221, 243, 243, 246, 246], "q = (1/2, 1/2, 1/2)": [18, 27, 33, 43, 43, 51, 53, 54, 63, 64, 70, 74, 77, 84, 85, 87, 96, 98, 100, 102, 102, 103, 112, 114, 115, 117, 124, 125, 136, 136, 150, 150, 180, 184, 193, 194, 222, 226, 236, 236, 248, 253], "q = (1/2, 0, 1) ≡ (1/2, 1, 0)": [22, 22, 47, 47, 52, 52, 56, 56, 57, 57, 70, 70, 78, 78, 90, 90, 94, 94, 100, 100, 110, 110, 116, 116, 121, 121, 126, 126, 134, 134, 148, 148, 179, 179, 194, 194, 231, 231, 236, 236, 250, 250]}, "dispersion_cm-1": {"(ζ, 0, 0)": {"ζ = 0": [-25, 0, 0, 0, 43, 47, 47, 50, 64, 65, 66, 67, 72, 77, 83, 97, 97, 97, 101, 105, 107, 110, 111, 115, 117, 119, 120, 126, 128, 136, 138, 172, 177, 180, 192, 194, 219, 222, 242, 245, 246, 247], "ζ = 1/4*": [-18, 11, 14, 20, 39, 39, 51, 53, 64, 64, 66, 67, 69, 75, 84, 93, 97, 99, 100, 104, 107, 111, 111, 115, 117, 119, 121, 127, 127, 131, 148, 168, 178, 179, 192, 194, 220, 222, 242, 244, 246, 247], "ζ = 1/2": [13, 13, 28, 28, 31, 31, 57, 57, 60, 60, 65, 65, 71, 71, 87, 87, 98, 98, 103, 103, 109, 109, 113, 113, 118, 118, 124, 124, 129, 129, 159, 159, 179, 179, 193, 193, 221, 221, 243, 243, 246, 246]}, "(0, ζ, 0)": {"ζ = 0": [-25, 0, 0, 0, 43, 43, 47, 50, 64, 66, 66, 68, 72, 82, 83, 96, 97, 98, 101, 105, 109, 111, 114, 115, 115, 118, 126, 126, 128, 138, 144, 152, 177, 184, 192, 194, 219, 230, 232, 242, 246, 251], "ζ = 1/2*": [-27, 24, 28, 41, 43, 49, 51, 53, 55, 59, 68, 72, 72, 83, 91, 94, 94, 96, 98, 101, 106, 113, 115, 117, 119, 122, 127, 128, 129, 139, 141, 151, 178, 182, 193, 195, 224, 230, 233, 241, 248, 251], "ζ = 3/4*": [-28, 35, 40, 44, 49, 54, 56, 57, 57, 61, 67, 68, 69, 83, 87, 92, 94, 96, 100, 100, 108, 113, 114, 117, 121, 122, 126, 128, 131, 139, 140, 151, 178, 180, 194, 195, 227, 230, 233, 240, 249, 251], "ζ = 1": [-28, 41, 45, 49, 52, 53, 58, 58, 58, 64, 65, 67, 72, 76, 90, 90, 95, 95, 99, 100, 110, 112, 114, 117, 121, 123, 124, 128, 134, 136, 141, 151, 179, 179, 194, 195, 229, 230, 233, 240, 249, 251]}, "(0, 0, ζ)": {"ζ = 0": [-25, 0, 0, 0, 43, 43, 48, 50, 65, 65, 66, 66, 75, 77, 82, 96, 97, 98, 101, 105, 107, 110, 112, 114, 116, 118, 119, 128, 134, 136, 138, 152, 180, 192, 194, 199, 222, 222, 230, 242, 247, 256], "ζ = 1/2*": [-15, 19, 39, 45, 46, 48, 54, 60, 63, 66, 67, 71, 74, 82, 83, 87, 93, 97, 101, 101, 102, 110, 110, 112, 116, 121, 122, 125, 139, 139, 143, 152, 181, 185, 193, 194, 224, 226, 234, 235, 249, 254], "ζ = 1": [-28, 41, 45, 49, 52, 53, 58, 58, 58, 64, 65, 67, 72, 76, 90, 90, 95, 95, 99, 100, 110, 112, 114, 117, 121, 123, 124, 128, 134, 136, 141, 151, 179, 179, 194, 195, 229, 230, 233, 240, 249, 251]}}, "density_of_states": {"bin_width_cm-1": 20, "percent_of_modes": [2, 4, 13, 11, 12, 17, 10, 5, 2, 8, 0, 9, 5], "percent_imaginary": 1.6}, "mean_frequency_cm-1": null, "zero_point_energy_meV_per_atom": null, "vibrational_entropy_J_per_K_mol_atoms": null, "isochoric_heat_capacity_J_per_K_mol_atoms": null}, "structure": {"cell": {"a": 10.942, "b": 10.936, "c": 7.542}, "sites": [["Ba", "4a", 0, 0, 0], ["Sr", "4b", 0.25, 0.1944, 0.4575], ["Sn", "4b", 0.25, 0.2788, 0.9792], ["Se", "4b", 0.25, 0.0758, 0.8113], ["Se", "4b", 0.25, 0.4396, 0.7395], ["Se", "8c", 0.0605, 0.2785, 0.1739]], "relaxed_in": "r²SCAN+rVV10", "starting_structure": "a calculated one, made by putting other elements into a structure from the Materials Project or the Crystallography Open Database and relaxing it with the learned potential PET-OMat"}, "ground_state": {"method": "r²SCAN+rVV10", "program": "our DFT code", "energy_above_hull_meV_per_atom": 20, "magnetic_order": "none"}, "notes_on_the_results": {"notes": ["There are imaginary modes at 3 of the 6 wavevectors that were calculated. The lowest calculated mode is 28i cm⁻¹ at the zone-boundary point q = (0, 0, 1) ≡ (0, 1, 0). It has 55% of its kinetic energy on Sr and 38% on Se. Sr moves furthest. So the crystal would distort at 0 K, unless zero-point motion prevents it. Heat can make such a structure stable, which harmonic phonons can't show.", "The sums over the modes don't count as values, since they need every mode to be real. With every imaginary mode, which is 1.6% of all, taken as a real one of the same size, the sums over the zone give a mean frequency of 118 cm⁻¹, a zero-point energy of 22.0 meV per atom, and at 298 K an entropy of 43.9 and a heat capacity of 24.1 J/(K·mol of atoms). The lowest gap in the spectrum runs from 199 to 219 cm⁻¹."]}, "run_times": {"this_property": ["Our DFT code, r²SCAN+rVV10 single point (14 atoms, 64 k-points): 31 s on 4 vCPUs (AMD EPYC).", "Our DFT code, r²SCAN+rVV10 single point, 107 runs: from 13 s (14 atoms, 64 k-points) to 68 s (28 atoms, 32 k-points) on 16 vCPUs, summing to 53 min.", "Our DFT code, r²SCAN DFPT permittivity and Born charges with their ground state (14 atoms, 32 k-points, further k-points of its own for the field's response): 27 s on 16 vCPUs (AMD EPYC).", "phonopy, phonon spectrum and thermal properties from given force constants (14 atoms): 2 s on 4 vCPUs (AMD EPYC).", "phonopy, phonon density of states from given force constants (14 atoms): 2 s on 4 vCPUs (AMD EPYC).", "phonopy, phonon dispersion from given force constants (14 atoms): 1 s on 4 vCPUs (AMD EPYC).", "Together these used 14 vCPU-hours."]}}